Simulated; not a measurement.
{"formula": "K2CeSe3", "space_group": "C2/m", "property": "band gap", "method": {"name": "HSE06, without phonons or spin–orbit coupling, but for the values that name the coupling", "program": "dft", "known_error": "In our three tests on gaps that end in an empty f level, HSE06 without spin–orbit coupling lay 0 to 1.1 eV above the measured optical gap."}, "notes": ["Coordinates of k are in the reciprocal axes of the conventional cell.", "The remaining notes are on the crystal's structure and ground state.", "r²SCAN leaves the 4f electron of trivalent Ce at the Fermi level, which can make an insulator a metal. A partly filled 4f shell has several states in r²SCAN, and a calculation can end in one that is up to 0.1 eV per atom above the lowest."], "caution": "The crystal's structure or ground state is in some doubt; see the notes after the results.", "values": {"band_gap_eV": 2.06, "gap_type": "indirect, but nearly direct", "valence_top_at": "zone-boundary point k = (0, 1, 0)", "conduction_bottom_at": "zone-boundary point k = (0, 0, 0.5)", "least_direct_gap_eV": 2.08, "least_direct_gap_at": "Γ", "band_gap_with_spin_orbit_eV": 1.96}, "structure": {"cell": {"a": 7.567, "b": 13.09, "c": 7.915, "beta": 108.74}, "sites": [["K", "2a", 0, 0, 0], ["K", "2d", 0, 0.5, 0.5], ["K", "4g", 0, 0.345, 0], ["Ce", "4h", 0, 0.1678, 0.5], ["Se", "4i", 0.2027, 0, 0.7095], ["Se", "8j", 0.2429, 0.1848, 0.2868]], "relaxed_in": "r²SCAN+rVV10", "starting_structure": "a calculated one, made by putting other elements into a structure from the Materials Project or the Crystallography Open Database and relaxing it with the learned potential PET-OMat"}, "ground_state": {"method": "r²SCAN+rVV10", "program": "dft", "energy_above_hull_meV_per_atom": 0, "band_gap_eV": 1.27, "magnetic_order": "none"}, "notes_on_the_results": {"notes": ["The gap with spin–orbit coupling is HSE06's, less the 0.10 eV that the coupling takes from the gap in r²SCAN on this structure.", "The remaining notes are on the crystal's structure and ground state.", "Its Ce comes out tetravalent, with no moment, which is doubtful in a compound without N, O, F or Cl: in our tests Ce was trivalent in all 30 such compounds that had a gap and a measured structure, though most of their formulas ask for that. So the real crystal, if it exists, may have moments on Ce, and then a narrower gap or none, whatever the method's usual error."]}, "run_times": {"this_property": ["HSE06 single point with band energies (12 atoms, 36 k-points, bands at 4 k-points): 3.0 min on 16 vCPUs (AMD EPYC).", "r²SCAN single point, 2 runs (12 atoms): 25 s (3×3×3 k-mesh) and 43 s (96 k-points) on 4 vCPUs (Intel Xeon).", "r²SCAN single point with band energies, 2 runs (12 atoms, 3×3×3 k-mesh): 10 s (bands at 53 k-points) and 13 s (bands at 73 k-points) on 16 vCPUs (AMD EPYC).", "r²SCAN+SOC single point with band energies (12 atoms, 3×3×3 k-mesh, with a search for the band edges over many further k-points): 12 s on 16 vCPUs (AMD EPYC).", "Together these used 62 vCPU-minutes.", "Of these, the runs added for a study of the band edges with spin–orbit coupling (methods run: r²SCAN, r²SCAN+SOC) used 14 vCPU-minutes.", "A calculation may also rest on runs that weren't added for it."]}}